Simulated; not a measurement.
{"formula": "Er4Rh7Sb6", "space_group": "Im-3m", "property": "orbital make-up of the electronic states", "method": {"name": "r²SCAN, with Löwdin's projections of the states", "program": "our DFT code", "known_error": "In our tests on 61 crystals, our DFT code and VASP agreed within 0.05 eV on a centre and 1 point on a share nine times in ten, but another choice of orbitals often changes a share by 10 to 60% of itself, and typically moves a centre by 0.1 eV, or by 0.3 for an early metal's d and 0.7 for a metal's p."}, "notes": ["Our DFT code projects the states on free atoms' orbitals, made orthogonal by Löwdin's method, and our own script averages over energy, so counts and shares are approximate.", "A shell's centre is the mean energy of the middle 80% of its filled states, over all its element's atoms, and its marks are the means around their 10% and 90% points. Its count includes its share of the bonds, so a formally empty shell has one too.", "Energies are from the Fermi level, and states are counted down to −12 eV, or −17 for Er 5d, Sb 5s and Sb 5p. A shell may have gaps between its marks, so its centre is a mean and needn't be a level. Weight in a distant band can pull a mark far out, and the centre too.", "Densities of states are of both spins, and are converged to about 5%, except beside narrow peaks and in dips. Those at the Fermi level are averaged over about 0.1 eV, so beside a steep edge they take in its tail.", "The rest of the states lies in shells that aren't named, such as most elements' outer s, or in no orbital, as between the atoms. Most metals' empty p shells aren't projected on, so their neighbours' counts and shares take in part of that weight.", "The d shell of Er is wide enough to take in part of the neighbours' states, so its weight in the filled states and at the Fermi level can be too high.", "These states are calculated without spin–orbit coupling, which would split Sb 5p.", "The remaining notes are on the crystal's structure and ground state.", "Er is calculated as trivalent, with its 4f electrons held in the core, so their moment and levels are left out. Its PAW file is pslibrary's, regenerated with an added f projector that was set by agreement with VASP.", "The ground state's values with spin–orbit coupling are our DFT code's without it, plus the changes that VASP finds in r²SCAN, since our DFT code can't add it with our PAW files that hold 4f electrons in the core."], "structure": {"cell": {"a": 8.694}, "sites": [["Er", "8c", 0.25, 0.25, 0.25], ["Rh", "2a", 0, 0, 0], ["Rh", "12d", 0.25, 0, 0.5], ["Sb", "12e", 0.317, 0, 0]], "relaxed_in": "r²SCAN", "starting_structure": "a calculated one from the Open Quantum Materials Database"}, "values": {"filled_shells": {"Er 5d": {"electrons_per_atom": 2.2, "centre_eV": -3.34, "lower_mark_eV": null, "upper_mark_eV": -0.7}, "Rh 4d": {"electrons_per_atom": 8.4, "centre_eV": -2.9, "lower_mark_eV": -4.9, "upper_mark_eV": -1.4}, "Sb 5s": {"electrons_per_atom": 1.5, "centre_eV": -10.64, "lower_mark_eV": -11.8, "upper_mark_eV": -6.2}, "Sb 5p": {"electrons_per_atom": 3.4, "centre_eV": -4.29, "lower_mark_eV": -6.2, "upper_mark_eV": -1.5}}, "states_at_the_fermi_level_per_eV_per_atom": 0.46, "mean_states_per_eV_per_atom_in_ranges_from_the_fermi_level": {"−1.5 to 0 eV": 0.43, "−0.3 to 0 eV": 0.38, "0 to 0.3 eV": 0.55, "0 to 1.5 eV": 0.47}, "shares_at_the_fermi_level_percent": {"Rh 4d": 55, "Er 5d": 19, "Sb 5p": 19, "Sb 5s": 4, "the rest": 3}, "states_at_the_fermi_level_per_eV_per_atom_of_its_element": {"Er 5d": 0.37, "Rh 4d": 0.61, "Sb 5s": 0.051, "Sb 5p": 0.25}}, "ground_state": {"method": "r²SCAN", "program": "our DFT code", "energy_above_hull_meV_per_atom": 0, "magnetic_order_without_4f_moments": "none"}, "notes_on_the_results": {"notes": ["Part of Er 5d lies far down, among the s bands, which pull its lower mark down to −8.3 eV, so that isn't given as a value.", "Within 1.5 eV of the Fermi level the density of states, per eV and atom and averaged over about 0.1 eV, is highest (0.88) at +0.50 eV. It stays above half of that from −0.03 to +0.72 eV. Within 1.5 eV of the Fermi level it is lowest (0.17) at +1.25 eV."]}, "run_times": {"this_property": ["Our DFT code, r²SCAN single point with density of states (17 atoms, 6×6×6 k-mesh, 11×11×11 k-mesh for the density of states): 26 s on 16 vCPUs (AMD EPYC)."]}}